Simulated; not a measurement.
{"formula": "Fe2Rh3Cu", "space_group": "P-3m1", "property": "plasma frequency and Fermi velocity", "method": {"name": "r²SCAN", "program": "The DFT code and BoltzTraP2 26.3.1", "known_error": "In our tests on 28 metals, its plasma frequencies missed the measured ones by 13% in the median and were mostly too high, most of all in the magnets Fe and FeSn, at 1.7 and 2.6 times the measured."}, "notes": ["BoltzTraP2 interpolated the bands from 2719 irreducible k-points. The sums over the Fermi surface are at 300 K, without spin–orbit coupling. The plasma frequency is Drude's, unscreened. All electrons are taken to have one mean free path λ, which isn't calculated. Correlations that make electrons heavier are left out.", "These are the figures of the magnetic order that is given, and can change much with that order.", "The remaining notes are on the crystal's structure and ground state.", "r²SCAN puts the magnetic metals Cr, Fe and Co too low in energy beside many of their compounds, so one that has been made can seem unstable, most of all where that element is among its competing phases.", "r²SCAN can give a metal moments that are too large, or that the real one lacks, and can choose the wrong order."], "caution": "The crystal's structure or ground state is in some doubt; see the notes after the results.", "values": {"plasma_frequency_eV": 4.91, "rms_fermi_velocity_1e5_m_per_s": 4.25, "resistivity_times_mean_free_path_1e-16_ohm_m2": 13.1, "lowest_plasma_frequency_eV": 4.89, "highest_plasma_frequency_eV": 4.91, "resistivity_times_mean_free_path_along_best_axis_1e-16_ohm_m2": 12.3, "resistivity_times_mean_free_path_along_worst_axis_1e-16_ohm_m2": 15.0, "spin_polarisation_of_current_percent": 65}, "structure": {"cell": {"a": 4.207, "c": 10.305}, "sites": [["Fe", "1a", 0, 0, 0], ["Fe", "1b", 0, 0, 0.5], ["Fe", "2d", "1/3", "2/3", 0.1748], ["Rh", "2c", 0, 0, 0.2467], ["Rh", "2d", "1/3", "2/3", 0.4186], ["Rh", "2d", "1/3", "2/3", 0.9201], ["Cu", "2d", "1/3", "2/3", 0.668]], "relaxed_in": "r²SCAN", "starting_structure": "a guess, made by putting other elements into another crystal's structure, and relaxing or resizing it with learned potentials"}, "ground_state": {"method": "r²SCAN", "program": "dft", "energy_above_hull_meV_per_atom": 17, "magnetic_order": "ferromagnetic"}, "notes_on_the_results": {"notes": ["The plasma frequency is 4.91 eV in the ab plane and 4.89 along c, with a root mean square of 4.91.", "The resistivity times λ is 12.3 × 10⁻¹⁶ Ω m² in the ab plane and 15.0 along c, with a harmonic mean of 13.1.", "The mean plasma frequency is 4.45 eV for the majority spin and 2.06 eV for the minority spin, which add in squares. In these sums the two spins have 0.09 and 0.58 states per eV and atom, with root-mean-square velocities of 10.3 and 1.92 × 10⁵ m/s. With one relaxation time, the current's spin polarisation is 65%, in favour of the majority spin.", "The remaining notes are on the crystal's structure and ground state.", "The ground state leaves out spin–orbit coupling, which is strong on Rh, and can change or remove the moments, and with them the order and any gap."]}, "run_times": {"this_property": ["r²SCAN single point with band energies, 21 runs (12 atoms, 576 k-points, spin-polarised): from 24 s (bands at 68 k-points) to 49 s (bands at 320 k-points) on 16 vCPUs (AMD EPYC), summing to 12 min.", "BoltzTraP2, band interpolation and Boltzmann transport, 5 runs (12 atoms): from 39 s (15 bands, 362 irreducible k-points) to 87 s (16 bands, 2,719 irreducible k-points) on 4 vCPUs (Intel Xeon), summing to 4.8 min.", "Together these used 3.4 vCPU-hours."]}}